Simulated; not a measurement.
{"formula": "C11H5F4NO", "space_group": "P-1", "property": "relaxed structure and formation energy", "method": {"name": "r²SCAN+rVV10", "program": "dft", "known_error": "On molecular and organic crystals with hydrogen in our tests, none with a Hubbard U, it put 14 formation energies 0.1 eV per atom below their measured enthalpies, and made volumes 5% too small, on average. Its competing phases and elements may have used any of our builds. Put on one zero, their energies agreed within 0.13 meV per atom in nine of ten, but about one magnetic run in fifty ended in another state."}, "notes": ["The hull is built from a list of measured and predicted phases of these elements, in the same method. Most of those were relaxed by a learned potential and then loosely by DFT, which in a few left the potential's cell as it was.", "The formation energy leaves out zero-point energy, which matters with so much hydrogen, and in our tests those of compounds rich in N–H bonds lay 0.06 to 0.19 eV per atom below their measured enthalpies.", "The cohesive energy is relative to free atoms, and not to free molecules.", "An organic compound can lie far above the hull and still keep, since its bonds change only over high barriers.", "The groups are judged by their atoms' distances, and leave out bonds to metals.", "A label such as C1 counts that element's sites, in the structure's order.", "The formation energy is relative to graphite, H₂ molecules, O₂ molecules, N₂ molecules and F₂ molecules.", "Our list of phases has no other structure of this formula, so none was compared.", "In a crystal of molecules, the gap in r²SCAN+rVV10 was typically 35 to 45% narrower than by G₀W₀ in our tests."], "values": {"formation_energy_eV_per_atom": -0.474, "energy_above_hull_meV_per_atom": 285, "cohesive_energy_eV_per_atom": 5.37, "band_gap_eV": 2.73, "gap_is_direct": false, "least_direct_gap_eV": 2.76, "density_g_per_cm3": 1.86, "volume_Å3_per_atom": 9.88, "magnetic_order": "none", "covalent_groups_of_non_metals_per_formula_unit": {"C11H5F4NO": 1}, "dimensions_of_bonding": 0, "is_polar": false, "nearest_neighbours_Å": {"H–N": 1.02, "C–H": 1.08, "C–O": 1.25, "C–F": 1.32, "C–C": 1.37}, "neighbours": {"C1": "1 O at 1.25 Å, 1 N at 1.34 Å and 1 C at 1.49 Å", "C2, C3 and C8": "3 C at 1.38 to 1.49 Å", "C4, C9, C10 and C11": "1 F at 1.32 to 1.34 Å and 2 C at 1.37 to 1.41 Å", "C5, C6 and C7": "1 H at 1.08 Å and 2 C at 1.37 to 1.41 Å (C–C–C 120 to 121°)", "H1 and H5": "1 N at 1.02 Å, facing 1 O at 1.87 to 1.91 Å (N–H···O 153 to 176°)", "H2, H3 and H4": "1 C at 1.08 Å", "O": "1 C at 1.25 Å", "N": "2 H at 1.02 Å (117° apart) and 1 C at 1.34 Å", "F1, F2, F3 and F4": "1 C at 1.32 to 1.34 Å"}, "lowest_mixture_of_other_formulas": [{"formula": "C", "share_of_atoms": 0.464}, {"formula": "NH4(HF)3F", "space_group": "R3c", "share_of_atoms": 0.39, "formation_energy_eV_per_atom": -1.365, "structure_is_from": "the Materials Project"}, {"formula": "CO2", "space_group": "Pa-3", "share_of_atoms": 0.068, "formation_energy_eV_per_atom": -1.384, "structure_is_from": "the Materials Project"}, {"formula": "CF4", "space_group": "C2/c", "share_of_atoms": 0.065, "formation_energy_eV_per_atom": -2.036, "structure_is_from": "the Materials Project"}, {"formula": "N2", "space_group": "P4_2/mnm", "share_of_atoms": 0.013, "formation_energy_eV_per_atom": -0.047, "structure_is_from": "the Materials Project"}], "energy_above_that_mixture_meV_per_atom": 285}, "measured": ["Measured at 93 K: a = 4.939 Å, b = 7.250 Å, c = 13.210 Å, α = 97.63°, β = 96.44° and γ = 100.47° (Cozzi et al., CrystEngComm, 2009; COD 7200730). The relaxed volume is 4.7% smaller. In the measured cell, the relaxed fractional coordinates put every atom but H within 0.08 Å of its measured place, and every H within 0.30 Å. A measured place of H is often rough, above all where it was found with X-rays, which hardly see H and put it too near the atom that it is bonded to.", "Measured: volume 10.76 Å³/atom (295 K, diffraction).", "Measured: volume 10.37 Å³/atom (93 K, diffraction)."], "structure": {"cell": {"a": 4.93, "b": 7.047, "c": 13.054, "alpha": 100.26, "beta": 96.89, "gamma": 99.53}, "sites": [["C", "2i", 0.0102, 0.2875, 0.0904], ["C", "2i", 0.0293, 0.1243, 0.1475], ["C", "2i", 0.0356, 0.8092, 0.2514], ["C", "2i", 0.0465, 0.6547, 0.3055], ["C", "2i", 0.1928, 0.191, 0.8249], ["C", "2i", 0.1965, 0.0364, 0.8749], ["C", "2i", 0.2555, 0.1287, 0.2219], ["C", "2i", 0.2631, 0.9727, 0.2756], ["C", "2i", 0.2714, 0.6546, 0.378], ["C", "2i", 0.4902, 0.9701, 0.3515], ["C", "2i", 0.4978, 0.8141, 0.4005], ["H", "2i", 0.2341, 0.5065, 0.0373], ["H", "2i", 0.373, 0.0371, 0.933], ["H", "2i", 0.3658, 0.3141, 0.8422], ["H", "2i", 0.4282, 0.2523, 0.2416], ["H", "2i", 0.4313, 0.3564, 0.0928], ["O", "2i", 0.2215, 0.686, 0.9478], ["N", "2i", 0.2474, 0.4033, 0.083], ["F", "2i", 0.1698, 0.4964, 0.7126], ["F", "2i", 0.2784, 0.5073, 0.428], ["F", "2i", 0.2832, 0.1901, 0.5301], ["F", "2i", 0.2947, 0.8787, 0.6242]], "relaxed_in": "r²SCAN+rVV10", "before_relaxation": {"source": "a measured one from the Crystallography Open Database", "space_group": "P-1", "cell": {"a": 4.939, "b": 7.25, "c": 13.21, "alpha": 97.63, "beta": 96.44, "gamma": 100.47}, "sites": [["C", "2i", 0.0075, 0.2855, 0.0901], ["C", "2i", 0.0267, 0.1223, 0.1471], ["C", "2i", 0.0338, 0.8093, 0.2498], ["C", "2i", 0.0455, 0.6551, 0.3037], ["C", "2i", 0.1918, 0.1898, 0.8265], ["C", "2i", 0.1949, 0.0371, 0.876], ["C", "2i", 0.2471, 0.1254, 0.2207], ["C", "2i", 0.2547, 0.9701, 0.2741], ["C", "2i", 0.2648, 0.6559, 0.3758], ["C", "2i", 0.4773, 0.9656, 0.3499], ["C", "2i", 0.4845, 0.8127, 0.399], ["H", "2i", 0.226, 0.487, 0.0434], ["H", "2i", 0.344, 0.033, 0.9285], ["H", "2i", 0.35, 0.298, 0.8421], ["H", "2i", 0.373, 0.227, 0.236], ["H", "2i", 0.395, 0.362, 0.0944], ["O", "2i", 0.2226, 0.6886, 0.9469], ["N", "2i", 0.2443, 0.4005, 0.0819], ["F", "2i", 0.1669, 0.4963, 0.7165], ["F", "2i", 0.2733, 0.5075, 0.4254], ["F", "2i", 0.2989, 0.1911, 0.5312], ["F", "2i", 0.3096, 0.8837, 0.6264]]}}, "notes_on_the_results": {"notes": ["DFT reaches this structure both by itself and after a learned potential has taken the relaxation's first steps. No distortion of lower symmetry was looked for, except any that an order of spins or orbitals brings, so the crystal may be unstable against one.", "The strongest bonds, judged by their lengths, form separate C₁₁H₅ONF₄ groups, and the shortest contact between those is H–O at 1.87 Å. Between atoms other than H it is F–F at 2.73 Å.", "No moments survive from a start with parallel spins.", "The band gap is indirect, from the zone-boundary point k = (0, 0.5, −0.5) to Γ. The least direct gap lies at the zone-boundary point k = (0, 0.5, 0). Here k is in the reciprocal axes of the conventional cell."]}, "run_times": {"relaxation_and_ground_state": ["The learned potential PET-MAD, first guess at the structure, which DFT may not use (44 atoms): 22 s on 4 vCPUs (Intel Xeon).", "r²SCAN+rVV10 single point, 2 runs (44 atoms, 24 k-points, spin-polarised): 10 to 13 s each on 16 vCPUs (AMD EPYC).", "r²SCAN+rVV10 relaxation, 5 runs (44 atoms): from 11 s (24 k-points, 2 steps) to 34 s (24 k-points, 17 steps) on 16 vCPUs (AMD EPYC), summing to 1.8 min.", "r²SCAN+rVV10 single point with band energies, 2 runs (44 atoms, 24 k-points): 10 s (bands at 23 k-points) and 18 s (bands at 97 k-points) on 16 vCPUs (AMD EPYC).", "Together these used 43 vCPU-minutes."]}}